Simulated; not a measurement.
{"formula": "SrYPd10", "space_group": "Pmmm", "property": "electric field gradients and quadrupole couplings", "method": {"name": "r²SCAN", "program": "our DFT code", "known_error": "In our tests on 74 crystals, 83 quadrupole couplings of various elements lay typically 10% from the measured ones, and within 25% four times in five, though small ones can be far off."}, "notes": ["The gradients are for atoms at rest. Vzz is the tensor's principal value of largest size. A coupling is the size of eQVzz/h, for the isotope's tabulated quadrupole moment Q (Stone, IAEA, INDC(NDS)-0833, 2021). A site's number counts its element's sites in the structure's order."], "caution": "Some of these results are doubtful; see the notes after them.", "values": {"sites": {"Sr": {"Vzz_1e21_V_per_m2": 4.87, "asymmetry": 0.14, "isotope": "87Sr", "quadrupole_coupling_size_MHz": 35.9, "highest_NQR_line_MHz": 5.97}, "Y": {"Vzz_1e21_V_per_m2": 8.77, "asymmetry": 0.08}, "Pd1": {"Vzz_1e21_V_per_m2": 2.83, "asymmetry": 0.29, "Vzz_axis": "along b", "isotope": "105Pd", "quadrupole_coupling_size_MHz": 45.1, "highest_NQR_line_MHz": 13.3}, "Pd2": {"Vzz_1e21_V_per_m2": 3.8, "asymmetry": 0.77, "Vzz_axis": "along b", "isotope": "105Pd", "quadrupole_coupling_size_MHz": 60.6, "highest_NQR_line_MHz": 16.6}, "Pd3": {"Vzz_1e21_V_per_m2": -1.77, "asymmetry": 0.65, "Vzz_axis": "along a", "isotope": "105Pd", "quadrupole_coupling_size_MHz": 28.3, "highest_NQR_line_MHz": 7.91}, "Pd4": {"Vzz_1e21_V_per_m2": -3.86, "asymmetry": 0.49, "Vzz_axis": "along a", "isotope": "105Pd", "quadrupole_coupling_size_MHz": 61.6, "highest_NQR_line_MHz": 17.7}, "Pd5": {"Vzz_1e21_V_per_m2": 2.99, "asymmetry": 0.41, "Vzz_axis": "at 61° to its shortest bond (to Pd)", "isotope": "105Pd", "quadrupole_coupling_size_MHz": 47.8, "highest_NQR_line_MHz": 13.9}}}, "structure": {"cell": {"a": 4.446, "b": 5.315, "c": 9.212}, "sites": [["Sr", "1a", 0, 0, 0], ["Y", "1g", 0, 0.5, 0.5], ["Pd", "1d", 0.5, 0, 0.5], ["Pd", "1f", 0.5, 0.5, 0], ["Pd", "2q", 0, 0, 0.341], ["Pd", "2r", 0, 0.5, 0.1787], ["Pd", "4v", 0.5, 0.2519, 0.2547]], "relaxed_in": "r²SCAN", "starting_structure": "a calculated one from the Alexandria database"}, "ground_state": {"method": "r²SCAN", "program": "our DFT code", "energy_above_hull_meV_per_atom": 34, "magnetic_order": "none"}, "notes_on_the_results": {"notes": ["At Pd1, a coarser mesh of k-points changes the gradient by 11%.", "At Pd2, a coarser mesh of k-points changes the gradient by 8%.", "By Löwdin's projections, Pd2's d orbitals hold 9.33 electrons, and dxy + dx²−y² − (dxz + dyz)/2 − dz² is −0.11, with z along the axis of Vzz; Pd4's d orbitals hold 9.36 electrons, and dxy + dx²−y² − (dxz + dyz)/2 − dz² is +0.14, with z along the axis of Vzz; Pd5's d orbitals hold 9.31 electrons, and dxy + dx²−y² − (dxz + dyz)/2 − dz² is −0.12, with z along the axis of Vzz. These counts move charge from anions to cations, so they compare only between sites with like neighbours, and to about 0.03 electron. A positive imbalance makes Vzz more positive, but uneven p orbitals, which aren't counted, often outweigh it.", "The gradient at Pd1, Pd2, Pd3, Pd4 and Pd5 is what is left of large parts that cancel. In our repeats of gradients over 0.3 × 10²¹ V/m² that passed our other checks, our DFT code's and VASP's sizes differed by over a quarter at 3 of 36 sites of Pd and 12 of 55 of Pt.", "At Sr and Y, a coarser mesh of k-points may change the gradient by up to a quarter, or by 0.04 × 10²¹ V/m² where it is small."]}, "run_times": {"this_property": ["Our DFT code, r²SCAN single point with electric field gradients (12 atoms, 880 k-points): 38 s on 16 vCPUs (Intel Xeon).", "Our DFT code, r²SCAN single point with electric field gradients (12 atoms, 392 k-points): 44 s on 4 vCPUs (Intel Xeon).", "Our DFT code, r²SCAN single point (12 atoms, 392 k-points): 1.7 min on 4 vCPUs (Intel Xeon).", "Together these used 20 vCPU-minutes."]}}